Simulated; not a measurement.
{"formula": "ScZnAl", "space_group": "P-6m2", "property": "optical response and colour of a metal", "method": {"name": "r²SCAN", "program": "dft", "known_error": "In our tests on 21 metals, its reflectance near 633 nm missed the measured one by 4 percentage points in the median, but by 19 to 28 in copper, TiN and AuAl₂, and in an earlier test by 38 in VN."}, "notes": ["The spectrum is that of independent particles, without local fields or spin–orbit coupling. The free electrons' damping isn't calculated, but taken as 0.1 eV. The transitions between bands are smeared by 0.1 eV, and their lifetimes, which would smooth peaks and dips, are left out.", "A reflectance is a flat surface's at normal incidence, and the colour is that of its mirror reflection in daylight. They and ε are means over polarisations. The film is free-standing and has that mean ε, and the sunlight is AM1.5G. The sphere is far smaller than the wavelength, and a value for a range is a mean over photon energy. The dip is the lowest clear local minimum from 390 to 750 nm, and its place is only rough.", "The lowest plasmon is taken as the first energy at which ε₁ rises through zero with an ε₂ under 2, or under 5 if that zero is sharp. The strongest peak of energy loss can lie far higher. Over 8 eV ε₁ often grazes zero, so the plasmon can be many eV wide, and another zero could have counted. Its energy hasn't been tested against measurement."], "structure": {"cell": {"a": 4.358, "c": 3.221}, "sites": [["Sc", "1a", 0, 0, 0], ["Zn", "1d", "1/3", "2/3", 0.5], ["Al", "1f", "2/3", "1/3", 0.5]], "relaxed_in": "r²SCAN", "starting_structure": "a calculated one from the Open Quantum Materials Database"}, "values": {"unscreened_plasma_energy_of_free_electrons_eV": 5.03, "least_unscreened_plasma_energy_over_polarisations_eV": 4.77, "polarisation_of_plasmon_and_onset": "along c", "lowest_plasmon_eV": 14.47, "interband_onset_eV": 0.36, "reflectance_percent": {"450 nm": 39, "550 nm": 47, "633 nm": 51, "650 nm": 52}, "permittivity_at_633_nm": {"ε1": -1.2, "ε2": 13}, "dip_in_reflectance": {"wavelength_nm": 430, "reflectance_percent": 39}, "interband_ε2": {"0.5 eV": 12, "0.75 eV": 34, "1 eV": 26, "1.25 eV": 23, "1.5 eV": 22, "2 eV": 13, "3 eV": 11, "5 eV": 12}, "plasmonic_quality_−ε1/ε2_at_633_nm": 0.09, "colour_CIELAB": {"L*": 74, "a*": 2, "b*": 9, "C*": 9}, "sunlight_absorbed_by_an_opaque_piece_percent": 45, "daylight_through_a_10_nm_film_percent": 35, "width_of_hyperbolic_range_eV": 0.0, "absorption_of_a_small_sphere_in_water_um2_per_um3": {"400 to 700 nm": 18, "700 to 1350 nm": 6.2}, "mean_interband_ε2_from_800_to_2500_nm": 26}, "ground_state": {"method": "r²SCAN", "program": "dft", "energy_above_hull_meV_per_atom": 0, "magnetic_order": "none"}, "notes_on_the_results": {"notes": ["The free electrons' plasma energy is 5.03 eV (4.8 across c and 5.5 along c). The plasmon is given for light polarised along c, where the crystal conducts best. That polarisation's ε₁ first rises through zero at 2.49 eV, but with an ε₂ of 6.4 that is too damped to count as a plasmon. The lowest zero that is sharp, or has little loss, is the plasmon at 14.47 eV.", "Up to 8 eV, the mean ε₂ of the transitions between bands has local peaks of 34 at 0.8 eV and 17 at 3.5 eV. For light polarised along c, the ε₂ of the transitions between bands first reaches 1 at 0.36 eV. A clear window, in which it stays under 1 just above the plasmon, is looked for only where the plasmon lies under 5 eV.", "At 633 nm, by axis, ε is 2.5 + 14i across c and −8.6 + 11i along c. Depending on the polarisation, it reflects 45% across c and 64% along c, a contrast of 19 points.", "Between 0.5 and 5 eV, a small sphere of it in water absorbs with its most prominent peak at 2.43 eV, where its cross-section for each volume is 22 μm² per μm³ and ε is −1.4 + 6.5i for the polarisation that absorbs most. By 5 eV that cross-section has risen further, to 44. The sphere's plasmon needs ε₁ near −3.5 and a small ε₂.", "From 1.78 eV to 2.49 eV, ε₁ is negative for one polarisation and positive for another, and that is the widest of several such stretches. But to count as hyperbolic it has to be larger in size than ε₂ in both, and no such range is 0.05 eV wide. Within that stretch it comes nearest at 2.32 eV, where ε is 3.3 + 14i across c and −3.3 + 7.6i along c."]}, "run_times": {"this_property": ["r²SCAN single point with independent-particle optics (3 atoms, 1,400 k-points, 36 bands, k·p interpolation between the k-points): 33 s on 4 vCPUs (AMD EPYC)."]}}